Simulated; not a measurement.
{"formula": "Mn2Co2Ni2InAl", "space_group": "P-4m2", "property": "electric field gradients and quadrupole couplings", "method": {"name": "r²SCAN", "program": "our DFT code", "known_error": "In our tests on 74 crystals, none a known magnet or with a U, 83 quadrupole couplings lay typically 10% from the measured ones, but small ones can be far off, and in four salts with nearly degenerate d orbitals Fe's Mössbauer splittings were mostly 1.6 to 3 times too large."}, "notes": ["The gradients are for atoms at rest. Vzz is the tensor's principal value of largest size. A coupling is the size of eQVzz/h, for the isotope's tabulated quadrupole moment Q (Stone, IAEA, INDC(NDS)-0833, 2021). A site's number counts its element's sites in the structure's order.", "Spin–orbit coupling is left out, which can move the gradients at and beside In. In our tests it moved some heavy elements' by next to nothing, and Bi's in Bi₂Se₃ by over half.", "The gradient at Ni is less sure than the known error says. In our repeats of gradients over 0.3 × 10²¹ V/m² that passed our other checks, our DFT code's and VASP's sizes differed by over a quarter at 17 of 48 sites of Ni and 12 of 44 of Ir, against 4% of all others.", "The gradients are those of the magnetic state, whose order, uneven filling of the orbitals or slight distortion can give a site a gradient or an asymmetry that the structure's symmetry forbids. Where it makes a site's atoms differ, the largest is given. An NQR line leaves out the hyperfine field of that order, which would split it.", "The remaining notes are on the crystal's structure and ground state.", "r²SCAN puts the magnetic metals Cr, Fe and Co too low in energy beside many of their compounds, so one that has been made can seem unstable, most of all where that element is among its competing phases.", "r²SCAN can give a metal moments that are too large, or that the real one lacks, and can choose the wrong order."], "caution": "Some of these results are doubtful; see the notes after them.", "structure": {"cell": {"a": 4.134, "c": 5.922}, "sites": [["Mn", "1a", 0, 0, 0], ["Mn", "1c", 0.5, 0.5, 0.5], ["Co", "2g", 0, 0.5, 0.2657], ["Ni", "2g", 0, 0.5, 0.7335], ["In", "1b", 0.5, 0.5, 0], ["Al", "1d", 0, 0, 0.5]], "relaxed_in": "r²SCAN", "starting_structure": "a calculated one from the Open Quantum Materials Database"}, "values": {"sites": {"Mn1": {"Vzz_1e21_V_per_m2": -0.54, "asymmetry": 0.0, "isotope": "55Mn", "quadrupole_coupling_size_MHz": 4.29, "highest_NQR_line_MHz": 1.29}, "Mn2": {"Vzz_1e21_V_per_m2": 0.63, "asymmetry": 0.0, "isotope": "55Mn", "quadrupole_coupling_size_MHz": 5.06, "highest_NQR_line_MHz": 1.52}, "Co": {"Vzz_1e21_V_per_m2": -0.67, "asymmetry": 0.37, "isotope": "59Co", "quadrupole_coupling_size_MHz": 6.82, "highest_NQR_line_MHz": 1.44}, "Ni": {"Vzz_1e21_V_per_m2": 0.24, "asymmetry": 0.97, "isotope": "61Ni", "quadrupole_coupling_size_MHz": 0.943, "highest_NQR_line_MHz": 0.54}, "In": {"Vzz_1e21_V_per_m2": -0.26, "asymmetry": 0.0, "isotope": "115In", "quadrupole_coupling_size_MHz": 4.84, "highest_NQR_line_MHz": 0.806}, "Al": {"Vzz_1e21_V_per_m2": 0.16, "asymmetry": 0.0, "Vzz_axis": "along c", "isotope": "27Al", "quadrupole_coupling_size_MHz": 0.573, "highest_NQR_line_MHz": 0.172}}}, "ground_state": {"method": "r²SCAN", "program": "our DFT code", "energy_above_hull_meV_per_atom": 42, "magnetic_order": "ferromagnetic"}, "notes_on_the_results": {"notes": ["At Al, a coarser mesh of k-points changes the gradient by 7%.", "By Löwdin's projections, Al's p orbital along the axis of Vzz holds 0.94 electrons, and the two across it 0.94 each on average. These counts move charge from anions to cations, so they compare only between sites with like neighbours, and to about 0.03 electron. In our tests an imbalance of under 0.2 electron followed the gradient poorly.", "At Mn1, Mn2, Co, Ni and In, a coarser mesh of k-points may change the gradient by up to a quarter, or by 0.04 × 10²¹ V/m² where it is small.", "Where the asymmetry is near 1, Vzz's sign and axis say little."]}, "run_times": {"this_property": ["Our DFT code, r²SCAN single point with electric field gradients, 2 runs (8 atoms, spin-polarised): 72 s (1,792 k-points) and 99 s (3,920 k-points) on 16 vCPUs (AMD EPYC).", "Our DFT code, r²SCAN single point (8 atoms, 864 k-points, spin-polarised): 2.2 min on 4 vCPUs (AMD EPYC).", "Together these used 55 vCPU-minutes."]}}